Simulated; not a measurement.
{"step": "CH3NCH(O)O* → CH3NCHO* + O*", "face": "Cu(111)", "about": "Part of a network of reactions for the thermal atomic layer deposition of Cu on itself. The slab was cut from the crystal at rev-vdW-DF2's lattice (a = 3.608 Å), and is 6.2 Å thick, with its lowest 50% of atoms held. In rev-vdW-DF2's tests of this slab with Cl, CO and an adatom, a finer k-mesh than the energies' moved an energy of adsorption by up to 0.02 eV (1.4%), a wider cell (where the site was the same) by 0.03 eV (2.2%), and more held layers by 0.04 eV (3.0%), where the percentages are of those energies' mean size.", "method": "Plane-wave PAW DFT in our DFT code. rev-vdW-DF2 made the structures and vibrations, from starts that learned potentials proposed, and r²SCAN+rVV10, optB88-vdW and RPBE are single points on those structures. optB88-vdW is close kin to rev-vdW-DF2, so their agreement shows little, and RPBE has no dispersion, so it binds large fragments too weakly. A star marks what is adsorbed. Each fragment is alone in its cell on a clean face, where a film that grows is crowded and rough. Energies are electronic, with no zero-point energy unless they say so. The slab is Cu64, with its lowest 32 atoms held, in a cell of 0.90 nm² by 22.5 Å, with a dipole correction. Its k-mesh is 2×2 shifted for structures and 4×4 shifted for energies, which are extrapolated from a Gaussian smearing of 0.2 eV. Each energy had a search for lower electronic states. rev-vdW-DF2's also tested for a magnet, and the other methods have spin only where it found one. Wavenumbers are with the slab held still, so by the reduced mass the stretch of a bond to one of its atoms is too low, by up to about half where that atom is much the lighter. Reactants and products are each at their lowest found, and apart, from runs that aren't among those timed here. Atoms count as bonded within 1.22 times the sum of their covalent radii plus 0.1 Å, and hollows of different stacking aren't told apart.", "search": "The learned potential PET-MAD began 18 scans and 40 guesses with the bonds half made, and refined the lowest, which it also tried at 24 other places. Another learned potential climbed from 32 copies of the lowest tops. DFT tried 4 of the lowest paths, and a lower one may exist. Moves between sites and conformers are taken to be faster than the step. One calculator jumped between all these structures, which is the likely cause of any warning on its trajectory's energy.", "known_errors": ["Against 15 barriers of small molecules on Ru, Rh, Ir and NiAl, derived from measurements (three are those of functionals that match molecular beams, one of them RPBE), the mean absolute error was 0.41 eV (46% of the mean size) in rev-vdW-DF2, 0.50 (55%) in r²SCAN+rVV10, 0.35 (39%) in optB88-vdW and 0.16 (18%) in RPBE. On average rev-vdW-DF2 put the 7 from the gas 0.56 eV (77%) too low, the 5 splittings on the surface 0.29 eV (31%) too low and the 3 recombinations 0.28 eV (22%) too high. In rev-vdW-DF2, 29 differences between them of over 0.2 eV (0.87 on average) were 58% off, and 86% had the right sign. So rev-vdW-DF2 missed our pass mark (0.2 eV and 25%, with differences under 50% off and 85% right in sign). RPBE met it. Trends between faces are barely tested. No measured case had a halogen, a precursor or a large ligand, or was on Mo or a silicide.", "A random 162 steps were searched again on PET-MAD alone, about three times as hard and from another seed. In rev-vdW-DF2 its top was over 0.1 eV lower (about 14% of a typical barrier) in 24, and that much higher in 11. Only 10 of the lower ones were converged saddles that lead to the products, and those were at most 0.5 eV lower.", "As a test of the program alone, VASP made r²SCAN+rVV10 single points on the same structures for 1099 steps of smaller fragments without spin. Its barriers differed from our DFT code's by a mean 0.004 eV (0.6% of their mean size), and by at most 0.03."], "outcome": "The top is a saddle that was converged on DFT's forces, with a negative curvature along its mode. DFT relaxations from its two sides gave the structures before and after it. Those could stop at 0.05 eV/Å, so either may be a shelf and no true minimum.", "top_above_the_reactants_eV": {"rev-vdW-DF2": 0.16, "r²SCAN+rVV10": 0.2, "optB88-vdW": 0.16, "RPBE": 0.12, "range": "0.08 eV, 50% of their mean size (0.04 eV without RPBE)"}, "reaction_energy_eV": {"rev-vdW-DF2": -1.14, "r²SCAN+rVV10": -1.12, "optB88-vdW": -1.18, "RPBE": -1.41, "range": "0.29 eV, 24% of their mean size (0.06 eV without RPBE)", "signs": "agree"}, "rates": {"about": "By transition-state theory, at kT/h over the highest in free energy of the top and the two sides, with no tunnelling, diffusion or count of equivalent paths. Where two fragments meet, a constant is per site, and is to be multiplied by both coverages. The adsorbate's atoms vibrate harmonically on a rigid slab, with imaginary modes and those under 50 cm⁻¹ raised to that, which understates the entropy of what is loosely bound.", "°C": [200, 300, 400], "forward": {"rev-vdW-DF2_zero_point_change_to_the_top_eV": -0.02, "rev-vdW-DF2_prefactor_over_the_top_at_300_°C_per_s": "5.8e+12", "log10_rate_constant_per_s": {"rev-vdW-DF2": [11.3, 11.6, 11.8], "r²SCAN+rVV10": [10.8, 11.1, 11.4], "optB88-vdW": [11.3, 11.6, 11.8], "RPBE": [11.7, 11.9, 12.1], "range": [0.9, 0.8, 0.7], "range_without_RPBE": [0.5, 0.5, 0.4]}}, "backward": {"rev-vdW-DF2_zero_point_change_to_the_top_eV": -0.04, "rev-vdW-DF2_prefactor_over_the_top_at_300_°C_per_s": "9.4e+11", "log10_rate_constant_per_s": {"rev-vdW-DF2": [-1.4, 1.0, 2.6], "r²SCAN+rVV10": [-1.7, 0.7, 2.4], "optB88-vdW": [-1.8, 0.6, 2.3], "RPBE": [-3.9, -1.1, 0.8], "range": [2.5, 2.1, 1.8], "range_without_RPBE": [0.4, 0.4, 0.3]}}}, "in_rev-vdW-DF2": {"apart": {"CH3NCH(O)O*": "N to 2 Cu; C to 1 Cu; O to 3 Cu (×2)", "CH3NCHO*": "N to 1 Cu; O to 1 Cu", "O*": "O to 3 Cu"}, "along_the_path": {"before": {"eV_against_the_top_on_the_structures_mesh": -0.07, "parting_C6–O8_Å": 1.46, "bonded": "N to 2 Cu; O to 2 Cu; O to 1 Cu"}, "top": {"eV_against_the_top_on_the_structures_mesh": 0.0, "parting_C6–O8_Å": 1.67, "bonded": "N to 2 Cu; O to 3 Cu; O to 1 Cu"}, "after": {"eV_against_the_top_on_the_structures_mesh": -1.23, "parting_C6–O8_Å": 3.57, "bonded": "N to 1 Cu; O to 3 Cu; O to 1 Cu"}}, "at_the_top": {"bonds_to_the_slab_Å": {"N5–Cu(s)": [2.02, 2.08], "O8–Cu(s)": [1.94, 2.04, 2.17], "O9–Cu(s)": [1.93]}, "own_bonds_Å": {"C1–H2": 1.1, "C1–H3": 1.1, "C1–H4": 1.1, "C1–N5": 1.47, "N5–C6": 1.45, "C6–H7": 1.11, "C6–O8": 1.67, "C6–O9": 1.31}, "bader_charge_e": -1.44, "bader_charges_e": {"C1": 0.31, "H2": 0.02, "H3": 0.01, "H4": -0.0, "N5": -1.0, "C6": 1.24, "H7": 0.05, "O8": -0.95, "O9": -1.12}, "work_function_eV": {"clean": 5.02, "with_it": 4.84}, "d_band_centre_of_the_bonded_atoms_when_clean_eV": -2.44, "largest_move_of_a_slab_atom_Å": 0.23, "wavenumbers_cm-1": "343i 105 110 148 208 211 265 339 346 412 480 520 646 893 1043 1071 1108 1131 1235 1305 1385 1410 1436 2882 2909 2943 2950", "structure_Å": "C1 0.00 0.00 2.68; H2 -0.53 0.29 3.61; H3 1.03 -0.30 2.94; H4 -0.52 -0.88 2.27; N5 -0.04 1.11 1.72; C6 0.72 2.26 2.18; H7 1.06 2.15 3.23; O8 2.18 2.08 1.38; O9 0.24 3.43 1.88; Cu(s) -1.40 1.19 0.23; Cu(s) 1.13 1.00 0.01; Cu(s) 3.68 1.15 0.13; Cu(s) 2.46 3.45 0.04; Cu(s) -0.21 3.51 0.00"}}, "run_times": ["a search for a fragment's poses with the learned potential PET-MAD (73 atoms): 681 s on 16 vCPUs (AMD EPYC).", "a search for a step's saddles with the learned potential PET-MAD (73 atoms): 1,235 s on 16 vCPUs (AMD EPYC).", "rev-vdW-DF2 search for a saddle and its ends in our DFT code, with the learned potential PET-MAD choosing the steps, 2 runs (73 atoms): 616 to 772 s each on 16 vCPUs (AMD EPYC, Intel Xeon).", "rev-vdW-DF2 relaxation of a slab in our DFT code (64 atoms): 33 s on 16 vCPUs (AMD EPYC).", "rev-vdW-DF2 single point on a slab in our DFT code, with a search for lower electronic states, 3 runs (64 to 73 atoms): 61 to 339 s each on 16 vCPUs (AMD EPYC, Intel Xeon).", "r²SCAN+rVV10 single point on a slab in our DFT code, with a search for lower electronic states, 2 runs (64 to 73 atoms): 156 to 310 s each on 16 vCPUs (AMD EPYC).", "optB88-vdW single point on a slab in our DFT code, with a search for lower electronic states, 2 runs (64 to 73 atoms): 51 to 55 s each on 16 vCPUs (AMD EPYC).", "RPBE single point on a slab in our DFT code, with a search for lower electronic states, 2 runs (64 to 73 atoms): 42 to 64 s each on 16 vCPUs (AMD EPYC).", "searches for saddles and their ends with a learned potential, and not DFT (73 atoms): 19 s on one shared H100.", "rev-vdW-DF2 force constants of an adsorbate by finite differences in our DFT code, 2 runs (73 atoms): 591 to 592 s each on 16 vCPUs (Intel Xeon)."]}